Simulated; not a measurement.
{"formula": "Y2Ni2Si2C", "space_group": "C2/m", "property": "band gap", "method": {"name": "HSE06, without phonons or spin–orbit coupling", "program": "dft", "known_error": "In our tests HSE06 closed several narrow gaps, of up to 0.3 eV, and an optical one of 0.75 eV. A zero can also be false where the real crystal has a lower symmetry."}, "values": {"band_gap_eV": 0.0}, "structure": {"cell": {"a": 10.451, "b": 3.898, "c": 6.781, "beta": 128.44}, "sites": [["Y", "4i", 0.4369, 0, 0.1693], ["Ni", "4i", 0.2026, 0, 0.3018], ["Si", "4i", 0.1534, 0, 0.6004], ["C", "2a", 0, 0, 0]], "relaxed_in": "r²SCAN", "starting_structure": "a calculated one from the Alexandria database"}, "ground_state": {"method": "r²SCAN", "program": "dft", "energy_above_hull_meV_per_atom": 92, "band_gap_eV": 0.0, "magnetic_order": "none"}, "run_times": {"this_property": ["HSE06 single point with band energies (7 atoms, 144 k-points, bands at 10 k-points): 18 s on 16 vCPUs (AMD EPYC)."]}}